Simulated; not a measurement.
{"material": "amorphous SiO₂/largely crystalline HfO₂ with an oxide layer of 75% Nd and 25% In", "family": "dipole layers between amorphous silica and largely crystalline hafnia", "design": {"dopant": "In", "codopant": "Nd", "share": 75}, "added_cations_1e14_per_cm2": {"In": 1.81, "Nd": 5.44}, "method": "Learned potentials made this structure. NEP89 quenched the two films, and PET-MAD relaxed them, and then, with every mass set to 25 u, melted the middle of the stack at 5000 K, held it at 3200 K for 4.5 ps, cooled it to 1400 K in 9 ps and then to 100 K, and relaxed it. r²SCAN in our DFT code at 500 eV (PAW, Γ point, dipole correction) then relaxed it for up to 12 steps, towards 0.12 eV/Å. Atoms tagged 0 stayed where the potentials put them, and those tagged 2 moved as one body. The undoped stacks' and crystalline oxides' values were calculated beforehand in our DFT code, with the same PAW files. A threshold shift is the vacuum step of a blank, which is the same stack with a layer of HfO₂, less this stack's. The learned potential is poor for open 4f shells, so it melted La in place of Nd, and only the DFT relaxation tells the two apart. There Nd is trivalent, with its 4f electrons held in the core, so their levels are left out of the gap.", "check_against_measurements": "This method missed its check: for six elements, differences between mean shifts were 0.32 V off, where 0.25 was allowed and predicting no change gives 0.44. That supports a large change's direction, and not its size. The other quantities are unchecked. No measured shift was compared for In. No measured shift was compared for Nd.", "limits": "There is no silicon channel, gate metal or fixed charge, and the layer was put at the interface by hand. The potentials have no explicit long-range electrostatics. PET-MAD's energies favour large dipoles more than r²SCAN's do, so it probably exaggerates differences between layers. The slab's free faces can set its gap. The melt's height is fixed by an assumed volume for each oxide, which the added thickness mostly repeats.", "note": "This is one small glass. Its step scatters from glass to glass by 0.6 to 1.2 V, depending on the layer, so only the mean of many is a prediction. A state's shares are as our DFT code divides it among the atoms, and another division would give other shares.", "caution": "Some of these results are doubtful; see the notes after them.", "zero_of_the_shifts": "The blank only adds HfO₂ to HfO₂, which should shift nothing, yet its vacuum step lies 0.26 ± 0.05 V from that of the stack with no layer, for an unknown cause. So the zero of these shifts is unsure by about that much, and those from the blank were mostly more negative than the measured ones.", "threshold_shift_of_all_cells_V": {"mean": -0.506, "standard_error": 0.07, "cells": 128, "mean_from_the_stack_with_no_layer": -0.242}, "r2SCAN": {"vacuum_step_hafnia_less_silica_eV": -0.433, "slab_gap_eV": 3.915, "highest_filled_state_shares": {"O": 0.96, "Si": 0.0, "Hf": 0.04, "Nd": 0.0, "In": 0.0}, "lowest_empty_state_shares": {"O": 0.58, "Si": 0.03, "Hf": 0.17, "Nd": 0.03, "In": 0.18}, "threshold_shift_V": -0.543, "largest_force_left_eV_per_angstrom": 0.085, "dopants": {"In": {"effective_coordination_number": 4.6, "oxygen_bond_angstrom": 2.121, "share_of_its_oxygens_on_Si": 0.2, "share_of_its_oxygens_on_Hf": 0.7}, "Nd": {"effective_coordination_number": 5.56, "oxygen_bond_angstrom": 2.398, "share_of_its_oxygens_on_Si": 0.52, "share_of_its_oxygens_on_Hf": 0.65}}, "Si_O_Si_bridges": 40, "oxygens_on_one_Si": 16, "O_O_bonds": 0}, "structure_from_the_learned_potentials": {"cell_angstrom": [10.5, 10.5, 30.0], "elements": "O O O O O O Si O Si Si Si O O O O O Si Si Si O O O O O O Si Si Si O O O Si O O O O Si O O O O Si O O O O Si Si O O Si Si O O Si O O O O O Si Si Si Si O O O Si O O O Si O O Hf O O Hf O Hf O O O Hf O Hf O O O O Hf O Hf Hf Hf Hf O O O O O O Hf O O O Hf O Hf O O O O Hf O O Hf Hf O O O Hf O O Hf O Hf O O O Hf Hf O O O Hf Hf O O O O Hf O O O O O Nd O O In O Nd Nd O O Nd O O O In O Nd Nd", "tags": "10111001101101000101001001100010000101111001000010001111001111100101010121112212222122111221211121121122211112112222121221122112211122122111222111111111111111111111", "positions_angstrom": [[7.835, 2.396, 10.457], [5.072, 6.774, 6.796], [5.763, 5.881, 10.175], [8.372, 4.534, 12.324], [1.284, 8.519, 12.206], [7.881, 7.636, 6.459], [1.552, 8.604, 6.802], [7.503, 9.406, 12.618], [4.137, 5.695, 10.109], [4.148, 9.952, 6.634], [6.856, 9.889, 11.274], [3.563, 7.061, 10.69], [2.979, 3.093, 6.704], [1.682, 0.652, 12.164], [3.766, 5.393, 8.526], [9.77, 1.144, 8.891], [4.413, 2.364, 6.935], [6.491, 7.308, 14.655], [8.202, 1.289, 9.295], [3.801, 4.483, 11.172], [1.189, 4.68, 8.285], [5.832, 3.13, 6.627], [3.868, 10.201, 13.284], [2.469, 7.542, 7.666], [9.342, 5.638, 5.738], [1.065, 6.936, 11.817], [3.298, 0.727, 12.153], [9.357, 4.074, 6.185], [6.7, 7.83, 8.651], [0.802, 9.751, 7.665], [1.071, 6.621, 10.212], [0.252, 5.694, 9.146], [4.373, 0.968, 6.087], [9.897, 6.681, 8.146], [2.63, 5.498, 6.203], [8.047, 6.856, 10.74], [3.447, 0.871, 9.088], [6.06, 0.811, 11.593], [0.48, 9.893, 10.246], [5.867, 3.355, 12.278], [10.072, 6.494, 12.32], [7.42, 2.819, 6.907], [1.883, 1.278, 8.905], [9.47, 9.322, 16.121], [0.444, 3.66, 6.097], [4.423, 2.023, 8.523], [1.805, 4.212, 6.828], [0.62, 0.262, 8.904], [5.931, 8.565, 10.894], [3.784, 10.035, 8.227], [9.432, 7.019, 6.606], [6.34, 7.835, 7.073], [3.532, 2.252, 12.498], [9.763, 4.881, 10.188], [6.606, 7.251, 10.135], [2.07, 6.226, 12.87], [8.34, 2.939, 5.499], [7.462, 1.465, 7.84], [0.588, 3.647, 13.325], [3.704, 0.413, 10.615], [4.252, 3.672, 12.517], [8.949, 5.696, 11.421], [10.224, 9.803, 17.478], [3.541, 6.37, 7.251], [8.438, 3.956, 7.583], [7.763, 10.356, 9.974], [2.795, 9.296, 5.929], [6.9, 2.177, 11.856], [5.598, 9.187, 6.509], [9.879, 0.075, 12.637], [0.24, 7.899, 6.062], [0.613, 9.956, 11.861], [7.873, 3.179, 22.483], [3.591, 1.566, 15.929], [3.72, 6.755, 20.164], [1.649, 1.825, 19.699], [7.872, 10.18, 22.484], [4.034, 1.425, 22.98], [9.111, 10.355, 18.502], [1.369, 6.674, 24.075], [7.916, 1.427, 24.44], [10.401, 6.676, 22.682], [10.4, 3.176, 22.684], [7.756, 3.118, 20.333], [2.664, 4.925, 24.452], [1.369, 3.174, 24.076], [9.216, 1.559, 20.892], [5.499, 3.905, 16.518], [0.846, 0.392, 17.173], [7.916, 4.927, 24.438], [6.624, 3.174, 24.07], [3.132, 8.966, 16.341], [9.286, 4.926, 22.968], [3.184, 3.228, 20.153], [4.346, 10.226, 15.346], [8.311, 10.123, 20.287], [0.223, 1.425, 24.496], [8.237, 2.894, 16.189], [6.109, 6.514, 13.29], [5.477, 1.424, 24.501], [6.631, 9.268, 19.887], [9.232, 4.597, 20.838], [1.37, 10.174, 24.076], [0.222, 4.926, 24.498], [2.623, 6.678, 22.494], [9.36, 8.514, 20.814], [9.932, 3.863, 16.876], [7.982, 6.692, 17.849], [2.15, 7.364, 16.978], [10.399, 10.174, 22.685], [1.289, 3.71, 16.069], [4.154, 1.568, 20.863], [5.147, 10.175, 22.688], [6.623, 6.674, 24.069], [2.664, 1.428, 24.453], [5.476, 8.424, 24.501], [3.48, 3.822, 16.073], [9.286, 1.425, 22.968], [1.49, 4.451, 20.205], [2.621, 3.179, 22.493], [7.874, 6.679, 22.483], [6.3, 5.647, 17.737], [10.347, 5.63, 17.704], [2.664, 8.427, 24.45], [4.036, 8.424, 22.979], [4.976, 6.678, 18.694], [0.192, 2.987, 20.326], [5.476, 4.925, 24.501], [7.916, 8.426, 24.438], [3.145, 5.763, 16.371], [5.018, 10.315, 20.181], [9.35, 7.146, 16.394], [0.222, 8.424, 24.498], [5.147, 3.175, 22.688], [3.486, 3.14, 18.161], [6.623, 10.174, 24.07], [9.287, 8.425, 22.968], [6.783, 1.388, 19.895], [4.136, 4.89, 20.83], [2.175, 7.004, 19.023], [5.148, 6.674, 22.687], [4.034, 4.924, 22.98], [2.621, 10.181, 22.494], [6.716, 4.076, 18.98], [4.409, 0.224, 18.363], [0.782, 7.062, 15.516], [6.176, 0.428, 15.704], [10.323, 6.588, 19.817], [5.392, 8.5, 14.763], [9.423, 3.076, 18.772], [0.863, 5.296, 14.42], [4.07, 8.597, 20.819], [10.107, 2.552, 11.958], [4.101, 7.648, 12.767], [0.239, 8.266, 17.876], [9.287, 5.238, 15.384], [6.296, 1.941, 17.449], [6.306, 6.15, 15.786], [8.022, 7.78, 14.874], [7.925, 2.041, 13.094], [2.59, 1.122, 17.828], [4.056, 4.222, 14.022], [8.221, 10.352, 14.459], [7.227, 4.251, 14.432]]}, "structure_after_r2SCAN": {"cell_angstrom": [10.5, 10.5, 30.0], "elements": "O O O O O O Si O Si Si Si O O O O O Si Si Si O O O O O O Si Si Si O O O Si O O O O Si O O O O Si O O O O Si Si O O Si Si O O Si O O O O O Si Si Si Si O O O Si O O O Si O O Hf O O Hf O Hf O O O Hf O Hf O O O O Hf O Hf Hf Hf Hf O O O O O O Hf O O O Hf O Hf O O O O Hf O O Hf Hf O O O Hf O O Hf O Hf O O O Hf Hf O O O Hf Hf O O O O Hf O O O O O Nd O O In O Nd Nd O O Nd O O O In O Nd Nd", "tags": "10111001101101000101001001100010000101111001000010001111001111100101010121112212222122111221211121121122211112112222121221122112211122122111222111111111111111111111", "positions_angstrom": [[7.871, 2.398, 10.454], [5.072, 6.774, 6.796], [5.829, 5.869, 10.136], [8.5, 4.583, 12.308], [1.339, 8.629, 12.179], [7.881, 7.636, 6.459], [1.552, 8.604, 6.802], [7.751, 9.362, 12.475], [4.197, 5.734, 10.082], [4.148, 9.952, 6.634], [6.939, 9.885, 11.253], [3.671, 7.131, 10.621], [2.979, 3.093, 6.704], [1.764, 0.768, 12.064], [3.766, 5.393, 8.526], [9.77, 1.144, 8.891], [4.413, 2.364, 6.935], [6.735, 7.465, 14.413], [8.202, 1.289, 9.295], [3.849, 4.489, 11.094], [1.189, 4.68, 8.285], [5.832, 3.13, 6.627], [3.934, 10.223, 13.221], [2.469, 7.542, 7.666], [9.342, 5.638, 5.738], [1.17, 7.051, 11.73], [3.378, 0.786, 12.125], [9.357, 4.074, 6.185], [6.7, 7.83, 8.651], [0.802, 9.751, 7.665], [1.116, 6.667, 10.138], [0.252, 5.694, 9.146], [4.373, 0.968, 6.087], [9.897, 6.681, 8.146], [2.63, 5.498, 6.203], [8.116, 6.878, 10.7], [3.447, 0.871, 9.088], [6.17, 0.801, 11.68], [0.49, 9.898, 10.236], [5.978, 3.428, 12.231], [10.19, 6.577, 12.253], [7.42, 2.819, 6.907], [1.883, 1.278, 8.905], [9.88, 9.522, 15.768], [0.444, 3.66, 6.097], [4.423, 2.023, 8.523], [1.805, 4.212, 6.828], [0.62, 0.262, 8.904], [5.97, 8.584, 10.9], [3.784, 10.035, 8.227], [9.432, 7.019, 6.606], [6.34, 7.835, 7.073], [3.71, 2.279, 12.506], [9.81, 4.878, 10.195], [6.647, 7.254, 10.144], [2.253, 6.37, 12.721], [8.34, 2.939, 5.499], [7.462, 1.465, 7.84], [0.823, 3.748, 13.148], [3.799, 0.447, 10.596], [4.36, 3.734, 12.437], [9.044, 5.763, 11.414], [10.595, 9.984, 17.154], [3.541, 6.37, 7.251], [8.438, 3.956, 7.583], [7.737, 10.354, 9.898], [2.795, 9.296, 5.929], [6.972, 2.201, 11.876], [5.598, 9.187, 6.509], [9.97, 0.279, 12.58], [0.24, 7.899, 6.062], [0.68, 10.072, 11.837], [8.477, 3.445, 22.165], [3.872, 1.724, 15.75], [4.046, 6.983, 19.937], [2.143, 2.08, 19.495], [8.477, 10.446, 22.166], [4.639, 1.692, 22.663], [9.47, 10.587, 18.129], [1.973, 6.94, 23.758], [8.521, 1.694, 24.123], [11.005, 6.942, 22.364], [11.004, 3.442, 22.366], [8.269, 3.352, 19.999], [3.268, 5.191, 24.134], [1.974, 3.44, 23.758], [9.769, 1.808, 20.585], [5.816, 4.073, 16.23], [1.3, 0.498, 16.963], [8.52, 5.193, 24.121], [7.228, 3.44, 23.752], [3.453, 9.071, 16.196], [9.891, 5.192, 22.65], [3.718, 3.472, 19.928], [4.63, 10.373, 15.234], [8.826, 10.396, 19.979], [0.827, 1.691, 24.178], [8.498, 3.063, 16.046], [6.252, 6.664, 13.087], [6.081, 1.69, 24.184], [7.147, 9.496, 19.669], [9.77, 4.88, 20.53], [1.974, 10.44, 23.758], [0.827, 5.192, 24.18], [3.227, 6.944, 22.177], [9.913, 8.808, 20.497], [10.212, 4.06, 16.652], [8.288, 6.916, 17.583], [2.427, 7.502, 16.791], [11.003, 10.441, 22.367], [1.581, 3.833, 15.919], [4.722, 1.809, 20.551], [5.752, 10.441, 22.371], [7.228, 6.94, 23.752], [3.268, 1.694, 24.135], [6.08, 8.69, 24.183], [3.769, 3.959, 15.912], [9.891, 1.691, 22.651], [2.04, 4.736, 19.932], [3.226, 3.446, 22.175], [8.478, 6.945, 22.165], [6.622, 5.869, 17.509], [10.673, 5.834, 17.461], [3.268, 8.693, 24.132], [4.64, 8.691, 22.661], [5.272, 6.886, 18.431], [0.708, 3.3, 20.062], [6.081, 5.191, 24.183], [8.52, 8.692, 24.12], [3.413, 5.882, 16.263], [5.52, 10.504, 19.905], [9.658, 7.333, 16.131], [0.826, 8.69, 24.18], [5.752, 3.441, 22.371], [4.001, 3.284, 17.948], [7.228, 10.44, 23.753], [9.891, 8.691, 22.65], [7.309, 1.626, 19.566], [4.678, 5.141, 20.534], [2.468, 7.301, 18.85], [5.752, 6.94, 22.369], [4.639, 5.19, 22.662], [3.226, 10.447, 22.176], [7.141, 4.284, 18.695], [4.873, 0.391, 18.08], [1.1, 7.187, 15.282], [6.457, 0.632, 15.514], [10.713, 6.86, 19.534], [5.675, 8.69, 14.547], [9.87, 3.305, 18.536], [1.157, 5.366, 14.258], [4.572, 8.81, 20.515], [10.108, 2.664, 11.918], [4.229, 7.77, 12.701], [0.51, 8.429, 17.599], [9.52, 5.401, 15.176], [6.558, 2.166, 17.256], [6.562, 6.32, 15.555], [8.259, 7.949, 14.679], [8.025, 2.121, 13.093], [2.992, 1.273, 17.69], [4.143, 4.387, 13.886], [8.354, 10.4, 14.317], [7.448, 4.359, 14.384]]}, "notes_on_the_results": {"known_limit": "Where our DFT code holds a lanthanide's 4f shell in the core, it uses pslibrary's PAW files with an added f projector. That projector was set by agreement with VASP, so a repeat in VASP isn't wholly independent. "}, "run_times": ["melt and quench of 2 cells with the learned potential PET-MAD, 64 runs (164 atoms): 2,383 to 6,488 s each on 4 vCPUs (AMD EPYC, Intel Xeon).", "r²SCAN relaxation in our DFT code, 128 runs (164 atoms): 178 to 1,226 s each on 16 vCPUs (AMD EPYC, Intel Xeon).", "HSE06 single point in our DFT code, 4 runs (164 atoms): 500 to 1,017 s each on 16 vCPUs (AMD EPYC, Intel Xeon)."]}